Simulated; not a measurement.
{"formula": "K2UOS3", "space_group": "Immm", "property": "electric field gradients and quadrupole couplings", "method": {"name": "r²SCAN+rVV10", "program": "dft", "known_error": "In our tests on 74 crystals, 83 quadrupole couplings of various elements lay typically 10% from the measured ones, and within 25% four times in five, though small ones can be far off."}, "notes": ["The gradients are for atoms at rest. Vzz is the tensor's principal value of largest size. A coupling is the size of eQVzz/h, for the isotope's tabulated quadrupole moment Q (Stone, IAEA, INDC(NDS)-0833, 2021). A site's number counts its element's sites in the structure's order. The gradients are calculated with harder PAW data than usual, which can change the gradients at elements other than U by about a tenth.", "Spin–orbit coupling is left out, which can move the gradients at and beside U. In our tests it moved some heavy elements' by next to nothing, and Bi's in Bi₂Se₃ by over half.", "The remaining notes are on the crystal's structure and ground state.", "With spin–orbit coupling a gap in r²SCAN+rVV10 is usually too narrow, so it needn't be nearer the real one than the gap without."], "caution": "Some of these results are doubtful; see the notes after them.", "structure": {"cell": {"a": 4.155, "b": 5.216, "c": 16.35}, "sites": [["K", "4i", 0, 0, 0.3464], ["U", "2a", 0, 0, 0], ["O", "2b", 0, 0.5, 0.5], ["S", "2d", 0.5, 0, 0.5], ["S", "4i", 0, 0, 0.1517]], "relaxed_in": "r²SCAN+rVV10", "starting_structure": "a calculated one from the Alexandria database"}, "values": {"sites": {"K": {"Vzz_1e21_V_per_m2": 0.51, "asymmetry": 0.49, "isotope": "39K", "quadrupole_coupling_size_MHz": 0.749, "highest_NQR_line_MHz": 0.389}, "U": {"Vzz_1e21_V_per_m2": -27.7, "asymmetry": 0.78, "Vzz_axis": "along a (towards a neighbouring O)"}, "O": {"Vzz_1e21_V_per_m2": -2.07, "asymmetry": 0.84, "isotope": "17O", "quadrupole_coupling_size_MHz": 1.28, "highest_NQR_line_MHz": 0.348}, "S1": {"Vzz_1e21_V_per_m2": 1.77, "asymmetry": 0.59, "isotope": "33S", "quadrupole_coupling_size_MHz": 2.97, "highest_NQR_line_MHz": 1.57}, "S2": {"Vzz_1e21_V_per_m2": -2.12, "asymmetry": 0.33, "isotope": "33S", "quadrupole_coupling_size_MHz": 3.55, "highest_NQR_line_MHz": 1.81}}}, "ground_state": {"method": "r²SCAN+rVV10", "program": "dft", "energy_above_hull_meV_per_atom": 51, "magnetic_order": "none"}, "notes_on_the_results": {"notes": ["Where the asymmetry is near 1, Vzz's sign and axis say little.", "The remaining notes are on the crystal's structure and ground state.", "At its size, the gap in r²SCAN+rVV10 is typically 20 to 40% too narrow, by our tests, and can be under half the real one."]}, "run_times": {"this_property": ["r²SCAN+rVV10 single point with electric field gradients (7 atoms, 240 k-points, 800 eV cutoff): 69 s on 4 vCPUs (AMD EPYC)."]}}